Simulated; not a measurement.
{"formula": "ZrAgZn14", "space_group": "Amm2", "property": "relaxed structure and formation energy", "method": {"name": "r²SCAN", "program": "dft", "known_error": "On alloys and other crystals with few anions or none in our tests, it missed measured formation enthalpies by 0.05 eV per atom and volumes by 1.5% on average. Its competing phases and elements may have used any of our builds. Put on one zero, their energies agreed within 0.13 meV per atom in nine of ten, but about one magnetic run in fifty ended in another state."}, "notes": ["The hull is built from a list of measured and predicted phases of these elements, in the same method. Most of those were relaxed by a learned potential and then loosely by DFT, which in a few left the potential's cell as it was.", "In our tests the cohesive energies of 22 transition metals missed by 0.4 eV per atom on average, and a compound carries its elements' errors in proportion.", "The states at the Fermi level are averaged over about 0.1 eV.", "A label such as Zn1 counts that element's sites, in the structure's order.", "The formation energy is relative to ω-Zr (lower in r²SCAN than its usual form), fcc Ag and hcp Zn.", "Our list of phases has no other structure of this formula, so none was compared."], "values": {"formation_energy_eV_per_atom": -0.039, "energy_above_hull_meV_per_atom": 93, "cohesive_energy_eV_per_atom": 1.86, "band_gap_eV": 0.0, "states_at_fermi_level_per_eV_per_atom": 0.23, "unenhanced_sommerfeld_coefficient_mJ_per_K2_per_mol_of_atoms": 0.55, "density_g_per_cm3": 7.57, "volume_Å3_per_atom": 15.28, "magnetic_order": "none", "dimensions_of_bonding": 3, "is_polar": true, "nearest_neighbours_Å": {"Zn–Zn": 2.57, "Ag–Zn": 2.69, "Zr–Zn": 2.76}, "neighbours": {"Zr": "12 Zn at 2.76 to 3.03 Å and 2 Ag at 3.21 Å", "Ag": "10 Zn at 2.69 to 2.90 Å and 2 Zr at 3.21 Å [distorted anticuboctahedron]", "Zn1": "12 Zn at 2.65 to 3.22 Å [distorted anticuboctahedron]", "Zn2": "14 Zn at 2.62 to 3.22 Å", "Zn3": "12 Zn at 2.66 to 3.21 Å, 1 Ag at 2.75 Å and 1 Zr at 3.03 Å", "Zn4": "11 Zn at 2.61 to 3.21 Å and 1 Zr at 2.83 Å [distorted anticuboctahedron]", "Zn5": "7 Zn at 2.57 to 2.84 Å, 2 Ag at 2.73 and 2.90 Å and 2 Zr at 2.76 and 2.87 Å", "Zn6": "11 Zn at 2.59 to 2.97 Å", "Zn7": "9 Zn at 2.59 to 2.94 Å, 1 Ag at 2.69 Å and 1 Zr at 2.84 Å"}, "lowest_mixture_of_other_formulas": [{"formula": "ZrZn12", "space_group": "I4/mmm", "share_of_atoms": 0.812, "formation_energy_eV_per_atom": -0.151, "structure_is_from": "Alexandria"}, {"formula": "AgZn2", "space_group": "Fd-3m", "share_of_atoms": 0.188, "formation_energy_eV_per_atom": -0.048, "structure_is_by_analogy": true}], "energy_above_that_mixture_meV_per_atom": 93}, "structure": {"cell": {"a": 8.429, "b": 6.307, "c": 9.2}, "sites": [["Zr", "2a", 0, 0, 0], ["Ag", "2a", 0, 0, 0.4377], ["Zn", "2b", 0.5, 0, 0.4115], ["Zn", "2b", 0.5, 0, 0.9825], ["Zn", "4c", 0.2457, 0, 0.2411], ["Zn", "4c", 0.2581, 0, 0.8038], ["Zn", "4d", 0, 0.2041, 0.7208], ["Zn", "4e", 0.5, 0.2104, 0.6998], ["Zn", "8f", 0.2592, 0.2139, 0.5242]], "relaxed_in": "r²SCAN", "before_relaxation": {"source": "a calculated one from the Alexandria database", "space_group": "Amm2", "cell": {"a": 8.644, "b": 6.357, "c": 9.309}, "sites": [["Zr", "2a", 0, 0, 0], ["Ag", "2a", 0, 0, 0.4402], ["Zn", "2b", 0.5, 0, 0.4129], ["Zn", "2b", 0.5, 0, 0.9813], ["Zn", "4c", 0.2437, 0, 0.2425], ["Zn", "4c", 0.2574, 0, 0.804], ["Zn", "4d", 0, 0.205, 0.7213], ["Zn", "4e", 0.5, 0.2126, 0.6984], ["Zn", "8f", 0.257, 0.2153, 0.5248]]}}, "notes_on_the_results": {"notes": ["DFT reaches this structure both by itself and after a learned potential has taken the relaxation's first steps. No distortion of lower symmetry was looked for, except any that an order of spins or orbitals brings, so the crystal may be unstable against one.", "No lower state came from starting with parallel or opposed spins."]}, "run_times": {"relaxation_and_ground_state": ["The learned potential PET-MAD, first guess at the structure, which DFT may not use (16 atoms): 11 s on 4 vCPUs (Intel Xeon).", "r²SCAN single point, 6 runs (16 atoms): from 37 s (48 k-points, spin-polarised) to 69 s (192 k-points, light settings) on 4 vCPUs (Intel Xeon), summing to 6.0 min.", "r²SCAN single point, 8 runs: from 8 s (16 atoms, 144 k-points, spin-polarised, light settings) to 40 s (32 atoms, 96 k-points, spin-polarised, light settings) on 16 vCPUs, summing to 3.2 min.", "r²SCAN relaxation, 3 runs (16 atoms): from 18 s (60 k-points, 5 steps) to 2.6 min (1,008 k-points, 5 steps) on 16 vCPUs (Intel Xeon), summing to 3.5 min.", "r²SCAN single point with band energies (16 atoms, 245 k-points, bands at 173 k-points): 41 s on 16 vCPUs (Intel Xeon).", "Together these used 2.4 vCPU-hours."]}}